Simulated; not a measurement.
{"formula": "C13H15NOS2", "space_group": "P2_1", "property": "Bader charges", "method": {"name": "r²SCAN+rVV10, with Bader's analysis of the density", "program": "our DFT code", "known_error": "In our tests on over 100 crystals, our DFT code's and VASP's mean charges of an element differed by 0.01 e in the median, and by about 0.3 e at most, in perchlorates, where our DFT code's match a calculation with all the electrons."}, "notes": ["Sites are numbered by element in the order of the structure's list, and are given only where an element's atoms differ by 0.05 e or more.", "A Bader charge is not an oxidation state: in a salt it's usually smaller, and in an alloy it also counts how the atoms share the space.", "Our own script averages the atoms' charges, and gives any maximum of the density on a bond between two like atoms of a non-metal or metalloid to those atoms.", "The remaining notes are on the crystal's structure and ground state.", "In a crystal of molecules, the gap in r²SCAN+rVV10 was typically 35 to 45% narrower than by G₀W₀ in our tests."], "values": {"mean_charges_e": {"C": 0.1, "H": 0.05, "O": -1.2, "N": -1.22, "S": 0.15}, "charges_of_unlike_sites_e": {"C1": 0.01, "C2": 1.41, "C3": 0.0, "C4": -0.05, "C5": -0.04, "C6": 0.01, "C7": -0.01, "C8": -0.03, "C9": 0.34, "C10": -0.05, "C11": -0.06, "C12": -0.06, "C13": -0.11, "H1": 0.06, "H2": 0.06, "H3": 0.06, "H4": 0.05, "H5": 0.03, "H6": 0.1, "H7": 0.01, "H8": 0.01, "H9": 0.02, "H10": 0.09, "H11": 0.05, "H12": 0.05, "H13": 0.04, "H14": 0.07, "H15": 0.08, "S1": 0.11, "S2": 0.19}, "mean_basin_volumes_Å3": {"C": 9.4, "H": 6.4, "O": 17.4, "N": 11.0, "S": 27.5}}, "structure": {"cell": {"a": 8.83, "b": 6.921, "c": 10.094, "beta": 96.42}, "sites": [["C", "2a", 0.0322, 0, 0.3357], ["C", "2a", 0.0746, 0.347, 0.7242], ["C", "2a", 0.1634, 0.0316, 0.2526], ["C", "2a", 0.1839, 0.7739, 0.905], ["C", "2a", 0.2181, 0.6383, 1.0053], ["C", "2a", 0.2377, 0.9469, 0.6975], ["C", "2a", 0.2665, 0.3766, 0.5571], ["C", "2a", 0.2793, 0.799, 0.8046], ["C", "2a", 0.3043, 0.1466, 0.7381], ["C", "2a", 0.3512, 0.5301, 1.009], ["C", "2a", 0.4125, 0.6893, 0.8094], ["C", "2a", 0.4499, 0.5584, 0.9127], ["C", "2a", 0.4663, 0.1711, 0.703], ["H", "2a", 0.0313, 0.633, 0.6519], ["H", "2a", 0.0731, 0.9554, 0.4374], ["H", "2a", 0.0811, 0.8604, 0.9032], ["H", "2a", 0.1138, 0.9596, 0.6803], ["H", "2a", 0.1219, 0.0732, 0.1506], ["H", "2a", 0.1411, 0.6192, 0.0804], ["H", "2a", 0.2374, 0.1458, 0.2974], ["H", "2a", 0.23, 0.8995, 0.2475], ["H", "2a", 0.2784, 0.9031, 0.6035], ["H", "2a", 0.3005, 0.1685, 0.8446], ["H", "2a", 0.378, 0.4233, 0.0865], ["H", "2a", 0.4439, -0.022, 0.0814], ["H", "2a", 0.4869, 0.7047, 0.7313], ["H", "2a", 0.4644, 0.7629, 0.2269], ["H", "2a", 0.4759, 0.5333, 0.3039], ["O", "2a", 0.0493, 0.2547, 0.8216], ["N", "2a", 0.2111, 0.3028, 0.6683], ["S", "2a", 0.1884, 0.527, 0.4412], ["S", "2a", 0.4467, 0.285, 0.5412]], "relaxed_in": "r²SCAN+rVV10", "starting_structure": "a measured one from the Crystallography Open Database"}, "ground_state": {"method": "r²SCAN+rVV10", "program": "our DFT code", "energy_above_hull_meV_per_atom": 151, "magnetic_order": "none"}, "notes_on_the_results": {"notes": ["The remaining notes are on the crystal's structure and ground state.", "Its volume ends 9% smaller than in the measured structure from which it began. The calculation leaves out thermal and zero-point expansion."]}, "run_times": {"this_property": ["Our DFT code, r²SCAN+rVV10 single point with Bader charges (64 atoms, 72 k-points): 42 s on 16 vCPUs (AMD EPYC)."]}}